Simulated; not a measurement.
{"series": "Core levels after adsorption of Zr(NEtMe)4 on α-cristobalite SiO₂(101)", "what_changes": "how the surface is ended", "about": "These values are gathered from the members' own records, and the series may have further members that aren't given here. A pair of members is compared in the methods that have both. The methods disagree on it if two put it in opposite orders, each by more than any stated margin, and it's otherwise too close to tell if one is within that margin. Signs are counted likewise. A percentage is null where the mean size is within the margin. Agreement between methods doesn't show that they're right.", "quantities": [{"quantity": "Zr 3d5/2 binding energy from the clean face's vacuum level, in eV", "methods_and_checks": ["Plane-wave PAW DFT in VASP 6.6.1, as the difference of total energies with and without a core hole, corrected on a surface for the hole's periodic images. Each functional takes the same structure, which r²SCAN+rVV10 in our DFT code relaxed, mostly from a learned potential's proposal. Each element's binding energies are tied to one measured line, so the functionals' agreement on their size shows little, and it's their changes between members that test them. The runs have a frozen core, and on our test molecules r²SCAN's 2p shifts of Al, Si, P and S were on average 6 to 7% larger than all-electron PySCF's, by up to 0.6 eV, and some metals' were off by as large a share or more. A small shift whose initial- and final-state parts nearly cancel can be off by a larger one. A member with unlike atoms of an element gives the sort that its note names. Unless the quantity names an element, that atom can be of another element from one member to the next, as the one that binds comes first. Outside metals each face has its own zero, its vacuum level, so a change of binding energy between faces includes that of their potentials, and spectra wouldn't show it as it stands. Members can differ in their site and coverage, and their own records have the known errors."], "members": [{"member": "α-cristobalite SiO₂(101) with 4.9 single silanols per nm²", "note": "3d5/2 of Zr in Zr(NEtMe)4 (which has no bond to the surface), bonded to 4 N; its own record has a doubt; its sort is unchecked against measurements", "r²SCAN": 185.46, "HSE06": 185.46, "PBEsol": 185.14}, {"member": "α-cristobalite SiO₂(101) with 2.4 OSiMe₃ and 2.4 OH per nm²", "note": "3d5/2 of Zr in Zr(NEtMe)4 (which has no bond to the surface), bonded to 4 N; its sort is unchecked against measurements", "r²SCAN": 184.55, "HSE06": 184.54, "PBEsol": 184.24}], "agreement": {"margin": 0.1, "all methods": {"on_each_member's_sign": {"agree": 2, "disagree": 0}, "on_each_pair's_order": {"agree": 1, "disagree": 0}}, "HSE06 against r²SCAN": {"on_each_member's_sign": {"agree": 2, "disagree": 0}, "on_each_pair's_order": {"agree": 1, "disagree": 0}, "mean_difference": -0.005, "mean_absolute_difference_as_percent_of_the_mean_size": 0.0, "mean_absolute_difference_in_changes_between_members_as_percent_of_their_mean_size": 1.1}, "PBEsol against r²SCAN": {"on_each_member's_sign": {"agree": 2, "disagree": 0}, "on_each_pair's_order": {"agree": 1, "disagree": 0}, "mean_difference": -0.315, "mean_absolute_difference_as_percent_of_the_mean_size": 0.2, "mean_absolute_difference_in_changes_between_members_as_percent_of_their_mean_size": 1.1}}}, {"quantity": "shift from free Zr(NEtMe)4's Zr bonded to 4 N, in eV", "methods_and_checks": ["Plane-wave PAW DFT in VASP 6.6.1, as the difference of total energies with and without a core hole, corrected on a surface for the hole's periodic images. Each functional takes the same structure, which r²SCAN+rVV10 in our DFT code relaxed, mostly from a learned potential's proposal. Each element's binding energies are tied to one measured line, so the functionals' agreement on their size shows little, and it's their changes between members that test them. The runs have a frozen core, and on our test molecules r²SCAN's 2p shifts of Al, Si, P and S were on average 6 to 7% larger than all-electron PySCF's, by up to 0.6 eV, and some metals' were off by as large a share or more. A small shift whose initial- and final-state parts nearly cancel can be off by a larger one. A member with unlike atoms of an element gives the sort that its note names. Unless the quantity names an element, that atom can be of another element from one member to the next, as the one that binds comes first. Outside metals each face has its own zero, its vacuum level, so a change of binding energy between faces includes that of their potentials, and spectra wouldn't show it as it stands. Members can differ in their site and coverage, and their own records have the known errors."], "members": [{"member": "α-cristobalite SiO₂(101) with 4.9 single silanols per nm²", "note": "3d5/2 of Zr in Zr(NEtMe)4 (which has no bond to the surface), bonded to 4 N; counted from free Zr(NEtMe)4's Zr bonded to 4 N; its own record has a doubt; its sort is unchecked against measurements", "r²SCAN": 0.31, "HSE06": 0.3, "PBEsol": 0.28}, {"member": "α-cristobalite SiO₂(101) with 2.4 OSiMe₃ and 2.4 OH per nm²", "note": "3d5/2 of Zr in Zr(NEtMe)4 (which has no bond to the surface), bonded to 4 N; counted from free Zr(NEtMe)4's Zr bonded to 4 N; its sort is unchecked against measurements", "r²SCAN": -0.6, "HSE06": -0.61, "PBEsol": -0.63}], "agreement": {"margin": 0.1, "all methods": {"on_each_member's_sign": {"agree": 2, "disagree": 0}, "on_each_pair's_order": {"agree": 1, "disagree": 0}}, "HSE06 against r²SCAN": {"on_each_member's_sign": {"agree": 2, "disagree": 0}, "on_each_pair's_order": {"agree": 1, "disagree": 0}, "mean_difference": -0.01, "mean_absolute_difference_as_percent_of_the_mean_size": 2.2, "mean_absolute_difference_in_changes_between_members_as_percent_of_their_mean_size": 0.0}, "PBEsol against r²SCAN": {"on_each_member's_sign": {"agree": 2, "disagree": 0}, "on_each_pair's_order": {"agree": 1, "disagree": 0}, "mean_difference": -0.03, "mean_absolute_difference_as_percent_of_the_mean_size": 6.6, "mean_absolute_difference_in_changes_between_members_as_percent_of_their_mean_size": 0.0}}}, {"quantity": "N 1s binding energy from the clean face's vacuum level, in eV", "methods_and_checks": ["Plane-wave PAW DFT in VASP 6.6.1, as the difference of total energies with and without a core hole, corrected on a surface for the hole's periodic images. Each functional takes the same structure, which r²SCAN+rVV10 in our DFT code relaxed, mostly from a learned potential's proposal. Each element's binding energies are tied to one measured line, so the functionals' agreement on their size shows little, and it's their changes between members that test them. The runs have a frozen core, and on our test molecules r²SCAN's 2p shifts of Al, Si, P and S were on average 6 to 7% larger than all-electron PySCF's, by up to 0.6 eV, and some metals' were off by as large a share or more. A small shift whose initial- and final-state parts nearly cancel can be off by a larger one. A member with unlike atoms of an element gives the sort that its note names. Unless the quantity names an element, that atom can be of another element from one member to the next, as the one that binds comes first. Outside metals each face has its own zero, its vacuum level, so a change of binding energy between faces includes that of their potentials, and spectra wouldn't show it as it stands. Members can differ in their site and coverage, and their own records have the known errors."], "members": [{"member": "α-cristobalite SiO₂(101) with 4.9 single silanols per nm²", "note": "1s of N in Zr(NEtMe)4 (which has no bond to the surface), bonded to 2 C and Zr; its own record has a doubt; its sort is unchecked against measurements", "r²SCAN": 402.93, "HSE06": 402.98, "PBEsol": 403.08}, {"member": "α-cristobalite SiO₂(101) with 2.4 OSiMe₃ and 2.4 OH per nm²", "note": "1s of N in Zr(NEtMe)4 (which has no bond to the surface), bonded to 2 C and Zr; its sort is unchecked against measurements", "r²SCAN": 401.86, "HSE06": 401.89, "PBEsol": 402.01}], "agreement": {"margin": 0.1, "all methods": {"on_each_member's_sign": {"agree": 2, "disagree": 0}, "on_each_pair's_order": {"agree": 1, "disagree": 0}}, "HSE06 against r²SCAN": {"on_each_member's_sign": {"agree": 2, "disagree": 0}, "on_each_pair's_order": {"agree": 1, "disagree": 0}, "mean_difference": 0.04, "mean_absolute_difference_as_percent_of_the_mean_size": 0.0, "mean_absolute_difference_in_changes_between_members_as_percent_of_their_mean_size": 1.9}, "PBEsol against r²SCAN": {"on_each_member's_sign": {"agree": 2, "disagree": 0}, "on_each_pair's_order": {"agree": 1, "disagree": 0}, "mean_difference": 0.15, "mean_absolute_difference_as_percent_of_the_mean_size": 0.0, "mean_absolute_difference_in_changes_between_members_as_percent_of_their_mean_size": 0.0}}}, {"quantity": "shift from free Zr(NEtMe)4's N bonded to 2 C and Zr, in eV", "methods_and_checks": ["Plane-wave PAW DFT in VASP 6.6.1, as the difference of total energies with and without a core hole, corrected on a surface for the hole's periodic images. Each functional takes the same structure, which r²SCAN+rVV10 in our DFT code relaxed, mostly from a learned potential's proposal. Each element's binding energies are tied to one measured line, so the functionals' agreement on their size shows little, and it's their changes between members that test them. The runs have a frozen core, and on our test molecules r²SCAN's 2p shifts of Al, Si, P and S were on average 6 to 7% larger than all-electron PySCF's, by up to 0.6 eV, and some metals' were off by as large a share or more. A small shift whose initial- and final-state parts nearly cancel can be off by a larger one. A member with unlike atoms of an element gives the sort that its note names. Unless the quantity names an element, that atom can be of another element from one member to the next, as the one that binds comes first. Outside metals each face has its own zero, its vacuum level, so a change of binding energy between faces includes that of their potentials, and spectra wouldn't show it as it stands. Members can differ in their site and coverage, and their own records have the known errors."], "members": [{"member": "α-cristobalite SiO₂(101) with 4.9 single silanols per nm²", "note": "1s of N in Zr(NEtMe)4 (which has no bond to the surface), bonded to 2 C and Zr; counted from free Zr(NEtMe)4's N bonded to 2 C and Zr; its own record has a doubt; its sort is unchecked against measurements", "r²SCAN": 0.28, "HSE06": 0.3, "PBEsol": 0.25}, {"member": "α-cristobalite SiO₂(101) with 2.4 OSiMe₃ and 2.4 OH per nm²", "note": "1s of N in Zr(NEtMe)4 (which has no bond to the surface), bonded to 2 C and Zr; counted from free Zr(NEtMe)4's N bonded to 2 C and Zr; its sort is unchecked against measurements", "r²SCAN": -0.79, "HSE06": -0.78, "PBEsol": -0.82}], "agreement": {"margin": 0.1, "all methods": {"on_each_member's_sign": {"agree": 2, "disagree": 0}, "on_each_pair's_order": {"agree": 1, "disagree": 0}}, "HSE06 against r²SCAN": {"on_each_member's_sign": {"agree": 2, "disagree": 0}, "on_each_pair's_order": {"agree": 1, "disagree": 0}, "mean_difference": 0.015, "mean_absolute_difference_as_percent_of_the_mean_size": 2.8, "mean_absolute_difference_in_changes_between_members_as_percent_of_their_mean_size": 0.9}, "PBEsol against r²SCAN": {"on_each_member's_sign": {"agree": 2, "disagree": 0}, "on_each_pair's_order": {"agree": 1, "disagree": 0}, "mean_difference": -0.03, "mean_absolute_difference_as_percent_of_the_mean_size": 5.6, "mean_absolute_difference_in_changes_between_members_as_percent_of_their_mean_size": 0.0}}}, {"quantity": "C 1s binding energy from the clean face's vacuum level, in eV", "methods_and_checks": ["Plane-wave PAW DFT in VASP 6.6.1, as the difference of total energies with and without a core hole, corrected on a surface for the hole's periodic images. Each functional takes the same structure, which r²SCAN+rVV10 in our DFT code relaxed, mostly from a learned potential's proposal. Each element's binding energies are tied to one measured line, so the functionals' agreement on their size shows little, and it's their changes between members that test them. The runs have a frozen core, and on our test molecules r²SCAN's 2p shifts of Al, Si, P and S were on average 6 to 7% larger than all-electron PySCF's, by up to 0.6 eV, and some metals' were off by as large a share or more. A small shift whose initial- and final-state parts nearly cancel can be off by a larger one. A member with unlike atoms of an element gives the sort that its note names. Unless the quantity names an element, that atom can be of another element from one member to the next, as the one that binds comes first. Outside metals each face has its own zero, its vacuum level, so a change of binding energy between faces includes that of their potentials, and spectra wouldn't show it as it stands. Members can differ in their site and coverage, and their own records have the known errors."], "members": [{"member": "α-cristobalite SiO₂(101) with 4.9 single silanols per nm²", "note": "1s of C in Zr(NEtMe)4 (which has no bond to the surface), bonded to 3 H and N; its own record has a doubt; its sort is unchecked against measurements", "r²SCAN": 290.87, "HSE06": 290.88, "PBEsol": 290.82}, {"member": "α-cristobalite SiO₂(101) with 2.4 OSiMe₃ and 2.4 OH per nm²", "note": "1s of C in Zr(NEtMe)4 (which has no bond to the surface), bonded to 3 H and N; its sort is unchecked against measurements", "r²SCAN": 290.0, "HSE06": 290.02, "PBEsol": 289.94}], "agreement": {"margin": 0.1, "all methods": {"on_each_member's_sign": {"agree": 2, "disagree": 0}, "on_each_pair's_order": {"agree": 1, "disagree": 0}}, "HSE06 against r²SCAN": {"on_each_member's_sign": {"agree": 2, "disagree": 0}, "on_each_pair's_order": {"agree": 1, "disagree": 0}, "mean_difference": 0.015, "mean_absolute_difference_as_percent_of_the_mean_size": 0.0, "mean_absolute_difference_in_changes_between_members_as_percent_of_their_mean_size": 1.1}, "PBEsol against r²SCAN": {"on_each_member's_sign": {"agree": 2, "disagree": 0}, "on_each_pair's_order": {"agree": 1, "disagree": 0}, "mean_difference": -0.055, "mean_absolute_difference_as_percent_of_the_mean_size": 0.0, "mean_absolute_difference_in_changes_between_members_as_percent_of_their_mean_size": 1.1}}}, {"quantity": "shift from free Zr(NEtMe)4's C bonded to 3 H and N, in eV", "methods_and_checks": ["Plane-wave PAW DFT in VASP 6.6.1, as the difference of total energies with and without a core hole, corrected on a surface for the hole's periodic images. Each functional takes the same structure, which r²SCAN+rVV10 in our DFT code relaxed, mostly from a learned potential's proposal. Each element's binding energies are tied to one measured line, so the functionals' agreement on their size shows little, and it's their changes between members that test them. The runs have a frozen core, and on our test molecules r²SCAN's 2p shifts of Al, Si, P and S were on average 6 to 7% larger than all-electron PySCF's, by up to 0.6 eV, and some metals' were off by as large a share or more. A small shift whose initial- and final-state parts nearly cancel can be off by a larger one. A member with unlike atoms of an element gives the sort that its note names. Unless the quantity names an element, that atom can be of another element from one member to the next, as the one that binds comes first. Outside metals each face has its own zero, its vacuum level, so a change of binding energy between faces includes that of their potentials, and spectra wouldn't show it as it stands. Members can differ in their site and coverage, and their own records have the known errors."], "members": [{"member": "α-cristobalite SiO₂(101) with 4.9 single silanols per nm²", "note": "1s of C in Zr(NEtMe)4 (which has no bond to the surface), bonded to 3 H and N; counted from free Zr(NEtMe)4's C bonded to 3 H and N (the mean of 4 such atoms, at 290.77 eV in r²SCAN, which lie from 290.72 to 290.89); its own record has a doubt; its sort is unchecked against measurements", "r²SCAN": 0.1, "HSE06": 0.08, "PBEsol": 0.07}, {"member": "α-cristobalite SiO₂(101) with 2.4 OSiMe₃ and 2.4 OH per nm²", "note": "1s of C in Zr(NEtMe)4 (which has no bond to the surface), bonded to 3 H and N; counted from free Zr(NEtMe)4's C bonded to 3 H and N; its sort is unchecked against measurements. Of its like atoms that share a line, only the one with the hole gives the shift. They differ in the gas, so a step to another member can include a change of atom.", "r²SCAN": -0.72, "HSE06": -0.73, "PBEsol": -0.75}], "agreement": {"margin": 0.1, "all methods": {"on_each_member's_sign": {"agree": 1, "disagree": 0, "too_close_to_tell": 1}, "on_each_pair's_order": {"agree": 1, "disagree": 0}}, "HSE06 against r²SCAN": {"on_each_member's_sign": {"agree": 1, "disagree": 0, "too_close_to_tell": 1}, "on_each_pair's_order": {"agree": 1, "disagree": 0}, "mean_difference": -0.015, "mean_absolute_difference_as_percent_of_the_mean_size": 3.7, "mean_absolute_difference_in_changes_between_members_as_percent_of_their_mean_size": 1.2}, "PBEsol against r²SCAN": {"on_each_member's_sign": {"agree": 1, "disagree": 0, "too_close_to_tell": 1}, "on_each_pair's_order": {"agree": 1, "disagree": 0}, "mean_difference": -0.03, "mean_absolute_difference_as_percent_of_the_mean_size": 7.3, "mean_absolute_difference_in_changes_between_members_as_percent_of_their_mean_size": 0.0}}}, {"quantity": "shift from free Zr(NEtMe)4's C bonded to 2 H, N and C, in eV", "methods_and_checks": ["Plane-wave PAW DFT in VASP 6.6.1, as the difference of total energies with and without a core hole, corrected on a surface for the hole's periodic images. Each functional takes the same structure, which r²SCAN+rVV10 in our DFT code relaxed, mostly from a learned potential's proposal. Each element's binding energies are tied to one measured line, so the functionals' agreement on their size shows little, and it's their changes between members that test them. The runs have a frozen core, and on our test molecules r²SCAN's 2p shifts of Al, Si, P and S were on average 6 to 7% larger than all-electron PySCF's, by up to 0.6 eV, and some metals' were off by as large a share or more. A small shift whose initial- and final-state parts nearly cancel can be off by a larger one. A member with unlike atoms of an element gives the sort that its note names. Unless the quantity names an element, that atom can be of another element from one member to the next, as the one that binds comes first. Outside metals each face has its own zero, its vacuum level, so a change of binding energy between faces includes that of their potentials, and spectra wouldn't show it as it stands. Members can differ in their site and coverage, and their own records have the known errors."], "members": [{"member": "α-cristobalite SiO₂(101) with 4.9 single silanols per nm²", "note": "1s of C in Zr(NEtMe)4 (which has no bond to the surface), bonded to 2 H, N and C; counted from free Zr(NEtMe)4's C bonded to 2 H, N and C; its own record has a doubt; its sort is unchecked against measurements", "r²SCAN": 0.17, "HSE06": 0.16, "PBEsol": 0.14}, {"member": "α-cristobalite SiO₂(101) with 2.4 OSiMe₃ and 2.4 OH per nm²", "note": "1s of C in Zr(NEtMe)4 (which has no bond to the surface), bonded to 2 H, N and C; counted from free Zr(NEtMe)4's C bonded to 2 H, N and C; its sort is unchecked against measurements", "r²SCAN": -0.6, "HSE06": -0.6, "PBEsol": -0.64}], "agreement": {"margin": 0.1, "all methods": {"on_each_member's_sign": {"agree": 2, "disagree": 0}, "on_each_pair's_order": {"agree": 1, "disagree": 0}}, "HSE06 against r²SCAN": {"on_each_member's_sign": {"agree": 2, "disagree": 0}, "on_each_pair's_order": {"agree": 1, "disagree": 0}, "mean_difference": -0.005, "mean_absolute_difference_as_percent_of_the_mean_size": 1.3, "mean_absolute_difference_in_changes_between_members_as_percent_of_their_mean_size": 1.3}, "PBEsol against r²SCAN": {"on_each_member's_sign": {"agree": 2, "disagree": 0}, "on_each_pair's_order": {"agree": 1, "disagree": 0}, "mean_difference": -0.035, "mean_absolute_difference_as_percent_of_the_mean_size": 9.1, "mean_absolute_difference_in_changes_between_members_as_percent_of_their_mean_size": 1.3}}}, {"quantity": "shift from free Zr(NEtMe)4's C bonded to 3 H and C, in eV", "methods_and_checks": ["Plane-wave PAW DFT in VASP 6.6.1, as the difference of total energies with and without a core hole, corrected on a surface for the hole's periodic images. Each functional takes the same structure, which r²SCAN+rVV10 in our DFT code relaxed, mostly from a learned potential's proposal. Each element's binding energies are tied to one measured line, so the functionals' agreement on their size shows little, and it's their changes between members that test them. The runs have a frozen core, and on our test molecules r²SCAN's 2p shifts of Al, Si, P and S were on average 6 to 7% larger than all-electron PySCF's, by up to 0.6 eV, and some metals' were off by as large a share or more. A small shift whose initial- and final-state parts nearly cancel can be off by a larger one. A member with unlike atoms of an element gives the sort that its note names. Unless the quantity names an element, that atom can be of another element from one member to the next, as the one that binds comes first. Outside metals each face has its own zero, its vacuum level, so a change of binding energy between faces includes that of their potentials, and spectra wouldn't show it as it stands. Members can differ in their site and coverage, and their own records have the known errors."], "members": [{"member": "α-cristobalite SiO₂(101) with 4.9 single silanols per nm²", "note": "1s of C in Zr(NEtMe)4 (which has no bond to the surface), bonded to 3 H and C; the mean of 3 at -0.18 and 1 at 0.39 in r²SCAN; counted from free Zr(NEtMe)4's C bonded to 3 H and C; its own record has a doubt; its sort is unchecked against measurements", "r²SCAN": -0.04, "HSE06": -0.03, "PBEsol": -0.1}, {"member": "α-cristobalite SiO₂(101) with 2.4 OSiMe₃ and 2.4 OH per nm²", "note": "1s of C in Zr(NEtMe)4 (which has no bond to the surface), bonded to 3 H and C; counted from free Zr(NEtMe)4's C bonded to 3 H and C; its sort is unchecked against measurements", "r²SCAN": -0.6, "HSE06": -0.61, "PBEsol": -0.63}], "agreement": {"margin": 0.1, "all methods": {"on_each_member's_sign": {"agree": 1, "disagree": 0, "too_close_to_tell": 1}, "on_each_pair's_order": {"agree": 1, "disagree": 0}}, "HSE06 against r²SCAN": {"on_each_member's_sign": {"agree": 1, "disagree": 0, "too_close_to_tell": 1}, "on_each_pair's_order": {"agree": 1, "disagree": 0}, "mean_difference": 0.0, "mean_absolute_difference_as_percent_of_the_mean_size": 3.1, "mean_absolute_difference_in_changes_between_members_as_percent_of_their_mean_size": 3.6}, "PBEsol against r²SCAN": {"on_each_member's_sign": {"agree": 1, "disagree": 0, "too_close_to_tell": 1}, "on_each_pair's_order": {"agree": 1, "disagree": 0}, "mean_difference": -0.045, "mean_absolute_difference_as_percent_of_the_mean_size": 14.1, "mean_absolute_difference_in_changes_between_members_as_percent_of_their_mean_size": 5.4}}}]}